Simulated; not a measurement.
{"series": "X• + H₂O → X–OH + H (X is the site's own atom), at the dangling bond that H116 leaves in a stack of HfO₂/SiO₂ on Si(001), and in stacks of the same bonding, by the channel's share of Ge", "what_changes": "the channel's share of Ge", "about": "These values are gathered from the members' own records, and the series may have further members that aren't given here. A pair of members is compared in the methods that have both. The methods disagree on it if two put it in opposite orders, each by more than any stated margin, and it's otherwise too close to tell if one is within that margin. Signs are counted likewise. A percentage is null where the mean size is within the margin. Agreement between methods doesn't show that they're right.", "quantities": [{"quantity": "the barrier from the start, in eV", "methods_and_checks": ["Plane-wave PAW DFT, with waves that fade out about a cutoff of 510 eV and end at 561, the one k-point (¼, ¼, ¼) and 0.01 eV of Gaussian smearing. A learned potential proposed each route, and r²SCAN and HSE06 each relaxed its ends and its elastic band, unless a member's note says otherwise. The other hybrids are single points on HSE06's path, and the other functionals on r²SCAN's. Each member has its own lowest route, so the partner atoms can differ, as well as what the series changes. A route has a start and an end. Each is this route's own local minimum, with the reactants or the products side by side, and their lowest form can lie well under it. A site alone was relaxed once from the clean stack's structure, with no search for lower forms. Against 10 measured activation energies of H₂'s reaction with dangling bonds and of the H's loss, with zero-point terms, HSE06 was 0.35 eV off on average (16% of their size). That missed our marks, but beat predicting no change between like cases. The others' mean misses were: HISS 0.36 eV (17%), r²SCAN 0.39 eV (18%). At the Si and Ge of a channel, its barriers counted from H₂ in the gas were on average 0.33 eV too low (21%), and its energies to free an H atom 0.48 eV too high (18%). Some of the measured barriers count from H₂ dissolved in the oxide, which could move that first error by 0.1 eV (6%) either way. Those are all in Si, SiGe, SiC or SiO₂, and no other material's, passivant's or step's energy was checked."], "members": [{"member": "0%: a dangling bond on Si, backed by three Si, with Si", "note": "In HSE06 and r²SCAN the H that is given off ends bonded to Si9, and not as a free atom.", "HSE06": 1.21, "HISS": 1.36, "LC-ωPBE": 1.4, "r²SCAN": 1.13, "r²SCAN+rVV10": 1.13, "RPBE": 1.08}, {"member": "25%: a dangling bond on Si, backed by two Ge and one Si, with Si₀.₇₅Ge₀.₂₅", "note": "In HSE06 and r²SCAN the H that is given off ends bonded to Si3, and not as a free atom. In HSE06 and r²SCAN an atom over 5 Å away moves by over 0.4 Å between the ends, so the energies may include a change in the stack itself.", "HSE06": 1.25, "HISS": 1.34, "LC-ωPBE": 1.3, "r²SCAN": 1.13, "r²SCAN+rVV10": 1.12, "RPBE": 1.18}], "agreement": {"margin": 0.05, "all methods": {"on_each_member's_sign": {"agree": 2, "disagree": 0}, "on_each_pair's_order": {"agree": 0, "disagree": 1}}, "HISS against HSE06": {"on_each_member's_sign": {"agree": 2, "disagree": 0}, "on_each_pair's_order": {"agree": 0, "disagree": 0, "too_close_to_tell": 1}, "mean_difference": 0.12, "mean_absolute_difference_as_percent_of_the_mean_size": 9.8, "mean_absolute_difference_in_changes_between_members_as_percent_of_their_mean_size": null}, "LC-ωPBE against HSE06": {"on_each_member's_sign": {"agree": 2, "disagree": 0}, "on_each_pair's_order": {"agree": 0, "disagree": 0, "too_close_to_tell": 1}, "mean_difference": 0.12, "mean_absolute_difference_as_percent_of_the_mean_size": 9.8, "mean_absolute_difference_in_changes_between_members_as_percent_of_their_mean_size": null}, "r²SCAN against HSE06": {"on_each_member's_sign": {"agree": 2, "disagree": 0}, "on_each_pair's_order": {"agree": 0, "disagree": 0, "too_close_to_tell": 1}, "mean_difference": -0.1, "mean_absolute_difference_as_percent_of_the_mean_size": 8.1, "mean_absolute_difference_in_changes_between_members_as_percent_of_their_mean_size": null}, "r²SCAN+rVV10 against HSE06": {"on_each_member's_sign": {"agree": 2, "disagree": 0}, "on_each_pair's_order": {"agree": 0, "disagree": 0, "too_close_to_tell": 1}, "mean_difference": -0.105, "mean_absolute_difference_as_percent_of_the_mean_size": 8.5, "mean_absolute_difference_in_changes_between_members_as_percent_of_their_mean_size": null}, "RPBE against HSE06": {"on_each_member's_sign": {"agree": 2, "disagree": 0}, "on_each_pair's_order": {"agree": 0, "disagree": 0, "too_close_to_tell": 1}, "mean_difference": -0.1, "mean_absolute_difference_as_percent_of_the_mean_size": 8.1, "mean_absolute_difference_in_changes_between_members_as_percent_of_their_mean_size": null}}}, {"quantity": "the reverse barrier, in eV", "methods_and_checks": ["Plane-wave PAW DFT, with waves that fade out about a cutoff of 510 eV and end at 561, the one k-point (¼, ¼, ¼) and 0.01 eV of Gaussian smearing. A learned potential proposed each route, and r²SCAN and HSE06 each relaxed its ends and its elastic band, unless a member's note says otherwise. The other hybrids are single points on HSE06's path, and the other functionals on r²SCAN's. Each member has its own lowest route, so the partner atoms can differ, as well as what the series changes. A route has a start and an end. Each is this route's own local minimum, with the reactants or the products side by side, and their lowest form can lie well under it. A site alone was relaxed once from the clean stack's structure, with no search for lower forms. Against 10 measured activation energies of H₂'s reaction with dangling bonds and of the H's loss, with zero-point terms, HSE06 was 0.35 eV off on average (16% of their size). That missed our marks, but beat predicting no change between like cases. The others' mean misses were: HISS 0.36 eV (17%), r²SCAN 0.39 eV (18%). At the Si and Ge of a channel, its barriers counted from H₂ in the gas were on average 0.33 eV too low (21%), and its energies to free an H atom 0.48 eV too high (18%). Some of the measured barriers count from H₂ dissolved in the oxide, which could move that first error by 0.1 eV (6%) either way. Those are all in Si, SiGe, SiC or SiO₂, and no other material's, passivant's or step's energy was checked."], "members": [{"member": "0%: a dangling bond on Si, backed by three Si, with Si", "note": "In HSE06 and r²SCAN the H that is given off ends bonded to Si9, and not as a free atom.", "HSE06": 0.88, "HISS": 1.03, "LC-ωPBE": 1.07, "r²SCAN": 0.88, "r²SCAN+rVV10": 0.87, "RPBE": 0.71}, {"member": "25%: a dangling bond on Si, backed by two Ge and one Si, with Si₀.₇₅Ge₀.₂₅", "note": "In HSE06 and r²SCAN the H that is given off ends bonded to Si3, and not as a free atom. In HSE06 and r²SCAN an atom over 5 Å away moves by over 0.4 Å between the ends, so the energies may include a change in the stack itself.", "HSE06": 1.29, "HISS": 1.49, "LC-ωPBE": 1.48, "r²SCAN": 1.24, "r²SCAN+rVV10": 1.21, "RPBE": 1.05}], "agreement": {"margin": 0.05, "all methods": {"on_each_member's_sign": {"agree": 2, "disagree": 0}, "on_each_pair's_order": {"agree": 1, "disagree": 0}}, "HISS against HSE06": {"on_each_member's_sign": {"agree": 2, "disagree": 0}, "on_each_pair's_order": {"agree": 1, "disagree": 0}, "mean_difference": 0.175, "mean_absolute_difference_as_percent_of_the_mean_size": 16.1, "mean_absolute_difference_in_changes_between_members_as_percent_of_their_mean_size": 12.2}, "LC-ωPBE against HSE06": {"on_each_member's_sign": {"agree": 2, "disagree": 0}, "on_each_pair's_order": {"agree": 1, "disagree": 0}, "mean_difference": 0.19, "mean_absolute_difference_as_percent_of_the_mean_size": 17.5, "mean_absolute_difference_in_changes_between_members_as_percent_of_their_mean_size": 0.0}, "r²SCAN against HSE06": {"on_each_member's_sign": {"agree": 2, "disagree": 0}, "on_each_pair's_order": {"agree": 1, "disagree": 0}, "mean_difference": -0.025, "mean_absolute_difference_as_percent_of_the_mean_size": 2.3, "mean_absolute_difference_in_changes_between_members_as_percent_of_their_mean_size": 12.2}, "r²SCAN+rVV10 against HSE06": {"on_each_member's_sign": {"agree": 2, "disagree": 0}, "on_each_pair's_order": {"agree": 1, "disagree": 0}, "mean_difference": -0.045, "mean_absolute_difference_as_percent_of_the_mean_size": 4.1, "mean_absolute_difference_in_changes_between_members_as_percent_of_their_mean_size": 17.1}, "RPBE against HSE06": {"on_each_member's_sign": {"agree": 2, "disagree": 0}, "on_each_pair's_order": {"agree": 1, "disagree": 0}, "mean_difference": -0.205, "mean_absolute_difference_as_percent_of_the_mean_size": 18.9, "mean_absolute_difference_in_changes_between_members_as_percent_of_their_mean_size": 17.1}}}, {"quantity": "the reaction energy, in eV", "methods_and_checks": ["Plane-wave PAW DFT, with waves that fade out about a cutoff of 510 eV and end at 561, the one k-point (¼, ¼, ¼) and 0.01 eV of Gaussian smearing. A learned potential proposed each route, and r²SCAN and HSE06 each relaxed its ends and its elastic band, unless a member's note says otherwise. The other hybrids are single points on HSE06's path, and the other functionals on r²SCAN's. Each member has its own lowest route, so the partner atoms can differ, as well as what the series changes. A route has a start and an end. Each is this route's own local minimum, with the reactants or the products side by side, and their lowest form can lie well under it. A site alone was relaxed once from the clean stack's structure, with no search for lower forms. Against 10 measured activation energies of H₂'s reaction with dangling bonds and of the H's loss, with zero-point terms, HSE06 was 0.35 eV off on average (16% of their size). That missed our marks, but beat predicting no change between like cases. The others' mean misses were: HISS 0.36 eV (17%), r²SCAN 0.39 eV (18%). At the Si and Ge of a channel, its barriers counted from H₂ in the gas were on average 0.33 eV too low (21%), and its energies to free an H atom 0.48 eV too high (18%). Some of the measured barriers count from H₂ dissolved in the oxide, which could move that first error by 0.1 eV (6%) either way. Those are all in Si, SiGe, SiC or SiO₂, and no other material's, passivant's or step's energy was checked."], "members": [{"member": "0%: a dangling bond on Si, backed by three Si, with Si", "note": "In HSE06 and r²SCAN the H that is given off ends bonded to Si9, and not as a free atom.", "HSE06": 0.33, "HISS": 0.32, "LC-ωPBE": 0.33, "r²SCAN": 0.25, "r²SCAN+rVV10": 0.26, "RPBE": 0.37}, {"member": "25%: a dangling bond on Si, backed by two Ge and one Si, with Si₀.₇₅Ge₀.₂₅", "note": "In HSE06 and r²SCAN the H that is given off ends bonded to Si3, and not as a free atom. In HSE06 and r²SCAN an atom over 5 Å away moves by over 0.4 Å between the ends, so the energies may include a change in the stack itself.", "HSE06": -0.04, "HISS": -0.15, "LC-ωPBE": -0.18, "r²SCAN": -0.11, "r²SCAN+rVV10": -0.09, "RPBE": 0.13}], "agreement": {"margin": 0.05, "all methods": {"on_each_member's_sign": {"agree": 1, "disagree": 1}, "on_each_pair's_order": {"agree": 1, "disagree": 0}}, "HISS against HSE06": {"on_each_member's_sign": {"agree": 1, "disagree": 0, "too_close_to_tell": 1}, "on_each_pair's_order": {"agree": 1, "disagree": 0}, "mean_difference": -0.06, "mean_absolute_difference_as_percent_of_the_mean_size": 32.4, "mean_absolute_difference_in_changes_between_members_as_percent_of_their_mean_size": 27.0}, "LC-ωPBE against HSE06": {"on_each_member's_sign": {"agree": 1, "disagree": 0, "too_close_to_tell": 1}, "on_each_pair's_order": {"agree": 1, "disagree": 0}, "mean_difference": -0.07, "mean_absolute_difference_as_percent_of_the_mean_size": 37.8, "mean_absolute_difference_in_changes_between_members_as_percent_of_their_mean_size": 37.8}, "r²SCAN against HSE06": {"on_each_member's_sign": {"agree": 1, "disagree": 0, "too_close_to_tell": 1}, "on_each_pair's_order": {"agree": 1, "disagree": 0}, "mean_difference": -0.075, "mean_absolute_difference_as_percent_of_the_mean_size": 40.5, "mean_absolute_difference_in_changes_between_members_as_percent_of_their_mean_size": 2.7}, "r²SCAN+rVV10 against HSE06": {"on_each_member's_sign": {"agree": 1, "disagree": 0, "too_close_to_tell": 1}, "on_each_pair's_order": {"agree": 1, "disagree": 0}, "mean_difference": -0.06, "mean_absolute_difference_as_percent_of_the_mean_size": 32.4, "mean_absolute_difference_in_changes_between_members_as_percent_of_their_mean_size": 5.4}, "RPBE against HSE06": {"on_each_member's_sign": {"agree": 1, "disagree": 0, "too_close_to_tell": 1}, "on_each_pair's_order": {"agree": 1, "disagree": 0}, "mean_difference": 0.105, "mean_absolute_difference_as_percent_of_the_mean_size": 56.8, "mean_absolute_difference_in_changes_between_members_as_percent_of_their_mean_size": 35.1}}}, {"quantity": "the top's height over the separated reactants, with the site neutral, any molecule in the gas and any carrier at the band edge of the material that each member names, in eV", "methods_and_checks": ["Plane-wave PAW DFT, with waves that fade out about a cutoff of 510 eV and end at 561, the one k-point (¼, ¼, ¼) and 0.01 eV of Gaussian smearing. A learned potential proposed each route, and r²SCAN and HSE06 each relaxed its ends and its elastic band, unless a member's note says otherwise. The other hybrids are single points on HSE06's path, and the other functionals on r²SCAN's. Each member has its own lowest route, so the partner atoms can differ, as well as what the series changes. A route has a start and an end. Each is this route's own local minimum, with the reactants or the products side by side, and their lowest form can lie well under it. A site alone was relaxed once from the clean stack's structure, with no search for lower forms. Against 10 measured activation energies of H₂'s reaction with dangling bonds and of the H's loss, with zero-point terms, HSE06 was 0.35 eV off on average (16% of their size). That missed our marks, but beat predicting no change between like cases. The others' mean misses were: HISS 0.36 eV (17%), r²SCAN 0.39 eV (18%). At the Si and Ge of a channel, its barriers counted from H₂ in the gas were on average 0.33 eV too low (21%), and its energies to free an H atom 0.48 eV too high (18%). Some of the measured barriers count from H₂ dissolved in the oxide, which could move that first error by 0.1 eV (6%) either way. Those are all in Si, SiGe, SiC or SiO₂, and no other material's, passivant's or step's energy was checked."], "members": [{"member": "0%: a dangling bond on Si, backed by three Si, with Si", "note": "In HSE06 and r²SCAN the H that is given off ends bonded to Si9, and not as a free atom.", "HSE06": 1.35, "HISS": 1.47, "LC-ωPBE": 1.55, "r²SCAN": 1.06, "r²SCAN+rVV10": 0.84, "RPBE": 1.64}, {"member": "25%: a dangling bond on Si, backed by two Ge and one Si, with Si₀.₇₅Ge₀.₂₅", "note": "In HSE06 and r²SCAN the H that is given off ends bonded to Si3, and not as a free atom. In HSE06 and r²SCAN an atom over 5 Å away moves by over 0.4 Å between the ends, so the energies may include a change in the stack itself.", "HSE06": 1.43, "HISS": 1.48, "LC-ωPBE": 1.47, "r²SCAN": 1.09, "r²SCAN+rVV10": 0.86, "RPBE": 1.81}], "agreement": {"margin": 0.05, "all methods": {"on_each_member's_sign": {"agree": 2, "disagree": 0}, "on_each_pair's_order": {"agree": 0, "disagree": 1}}, "HISS against HSE06": {"on_each_member's_sign": {"agree": 2, "disagree": 0}, "on_each_pair's_order": {"agree": 0, "disagree": 0, "too_close_to_tell": 1}, "mean_difference": 0.085, "mean_absolute_difference_as_percent_of_the_mean_size": 6.1, "mean_absolute_difference_in_changes_between_members_as_percent_of_their_mean_size": 87.5}, "LC-ωPBE against HSE06": {"on_each_member's_sign": {"agree": 2, "disagree": 0}, "on_each_pair's_order": {"agree": 0, "disagree": 1}, "mean_difference": 0.12, "mean_absolute_difference_as_percent_of_the_mean_size": 8.6, "mean_absolute_difference_in_changes_between_members_as_percent_of_their_mean_size": 200.0}, "r²SCAN against HSE06": {"on_each_member's_sign": {"agree": 2, "disagree": 0}, "on_each_pair's_order": {"agree": 0, "disagree": 0, "too_close_to_tell": 1}, "mean_difference": -0.315, "mean_absolute_difference_as_percent_of_the_mean_size": 22.7, "mean_absolute_difference_in_changes_between_members_as_percent_of_their_mean_size": 62.5}, "r²SCAN+rVV10 against HSE06": {"on_each_member's_sign": {"agree": 2, "disagree": 0}, "on_each_pair's_order": {"agree": 0, "disagree": 0, "too_close_to_tell": 1}, "mean_difference": -0.54, "mean_absolute_difference_as_percent_of_the_mean_size": 38.8, "mean_absolute_difference_in_changes_between_members_as_percent_of_their_mean_size": 75.0}, "RPBE against HSE06": {"on_each_member's_sign": {"agree": 2, "disagree": 0}, "on_each_pair's_order": {"agree": 1, "disagree": 0}, "mean_difference": 0.335, "mean_absolute_difference_as_percent_of_the_mean_size": 24.1, "mean_absolute_difference_in_changes_between_members_as_percent_of_their_mean_size": 112.5}}}]}